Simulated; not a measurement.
{"formula": "LaPd2P2", "space_group": "P4/nmm", "property": "relaxed structure and formation energy", "method": {"name": "r²SCAN", "program": "dft", "known_error": "On compounds other than oxides and halides in our tests, it missed measured formation enthalpies by 0.06 eV per atom and volumes by 1.6% on average. Its competing phases and elements may have used any of our builds. Put on one zero, their energies agreed within 0.13 meV per atom in nine of ten, but about one magnetic run in fifty ended in another state."}, "notes": ["A learned potential took the relaxation's first steps, and DFT finished it. No distortion of lower symmetry was looked for, except any that an order of spins or orbitals brings, so the crystal may be unstable against one.", "The hull is built from a list of measured and predicted phases of these elements, in the same method. Most of those were relaxed by a learned potential and then loosely by DFT, which in a few left the potential's cell as it was.", "In our tests the cohesive energies of 22 transition metals missed by 0.4 eV per atom on average, and a compound carries its elements' errors in proportion.", "The states at the Fermi level are averaged over about 0.1 eV.", "A label such as Pd1 counts that element's sites, in the structure's order.", "The formation energy is relative to double hcp La, fcc Pd (ferromagnetic in r²SCAN, unlike the real metal; the moments lower that metal by about 10 meV per Pd atom) and black P (measured enthalpies usually start from red P or else from white P, which lies higher)."], "structure": {"origin_choice": 2, "cell": {"a": 4.343, "c": 9.556}, "sites": [["La", "2c", 0.25, 0.25, 0.2541], ["Pd", "2a", 0.75, 0.25, 0], ["Pd", "2c", 0.25, 0.25, 0.6126], ["P", "2b", 0.75, 0.25, 0.5], ["P", "2c", 0.25, 0.25, 0.8674]], "relaxed_in": "r²SCAN", "before_relaxation": {"source": "a calculated one from the Alexandria database", "space_group": "P4/nmm", "origin_choice": 2, "cell": {"a": 4.344, "c": 9.619}, "sites": [["La", "2c", 0.25, 0.25, 0.2545], ["Pd", "2a", 0.75, 0.25, 0], ["Pd", "2c", 0.25, 0.25, 0.614], ["P", "2b", 0.75, 0.25, 0.5], ["P", "2c", 0.25, 0.25, 0.8669]]}}, "values": {"formation_energy_eV_per_atom": -1.073, "energy_above_hull_meV_per_atom": 33, "cohesive_energy_eV_per_atom": 4.85, "band_gap_eV": 0.0, "states_at_fermi_level_per_eV_per_atom": 0.29, "unenhanced_sommerfeld_coefficient_mJ_per_K2_per_mol_of_atoms": 0.69, "density_g_per_cm3": 7.62, "volume_Å3_per_atom": 18.03, "magnetic_order": "none", "dimensions_of_bonding": 3, "is_polar": false, "nearest_neighbours_Å": {"Pd–P": 2.42, "La–P": 3.2}, "neighbours": {"La": "8 P (4 at 3.20 and 4 at 3.28 Å) and 9 Pd (4 at 3.26, 4 at 3.32 and 1 at 3.43 Å) [1 more P at 3.70 Å]", "Pd1": "4 P at 2.51 Å, 4 Pd at 3.07 Å and 4 La at 3.26 Å [PdP₄ tetrahedron, angles 105 to 119°]", "Pd2": "5 P (4 at 2.42 and 1 at 2.43 Å) and 5 La (4 at 3.32 and 1 at 3.43 Å) [distorted PdP₅ square pyramid]", "P1": "4 Pd at 2.42 Å and 4 La at 3.20 Å", "P2": "5 Pd (1 at 2.43 and 4 at 2.51 Å) and 4 La at 3.28 Å"}, "lowest_mixture_of_other_formulas": [{"formula": "La2Pd4P3", "space_group": "I-4m2", "share_of_atoms": 0.771, "formation_energy_eV_per_atom": -1.188, "structure_is_by_analogy": true}, {"formula": "PdP2", "space_group": "C2/c", "share_of_atoms": 0.171, "formation_energy_eV_per_atom": -0.497, "structure_is_from": "the Materials Project"}, {"formula": "LaP", "space_group": "Fm-3m", "share_of_atoms": 0.057, "formation_energy_eV_per_atom": -1.823, "structure_is_from": "the Materials Project"}], "energy_above_that_mixture_meV_per_atom": 33}, "notes_on_the_results": {"notes": ["Through its 8 P, La shares faces with 4 La and 5 Pd, edges with 4 La and 4 Pd, and corners with 4 La and 12 Pd. Through its 4 P, Pd1 shares edges with 4 La and 4 Pd, and corners with 8 La and 8 Pd (Pd–P–Pd 119 to 120°). Through its 5 P, Pd2 shares faces with 5 La, edges with 4 Pd, and corners with 4 La and 8 Pd (Pd–P–Pd 120 to 127°).", "Another structure of this formula, one from the Materials Project in space group I4/mmm, lies 16 meV per atom below the crystal. That structure has a formation energy of −1.089 eV per atom and 17.7 Å³ per atom, and is listed with 5 atoms in its primitive cell. On its own mesh of k-points, that structure's gap is zero in r²SCAN.", "The relaxed crystal is itself among the listed phases, one built by analogy with a form of LaPd₂Sb₂.", "No lower state came from starting with parallel spins.", "Its electrons could fill whole bands, but these overlap the next by at least 1.72 eV."]}, "run_times": {"relaxation_and_ground_state": ["The learned potential PET-MAD, first guess at the structure, which DFT may not use (10 atoms): 17 s on 4 vCPUs (AMD EPYC).", "r²SCAN single point, 5 runs (10 atoms): from 8 s (192 k-points, light settings) to 17 s (192 k-points, spin-polarised, light settings) on 4 vCPUs (AMD EPYC), summing to 67 s.", "r²SCAN relaxation (10 atoms, 216 k-points, 5 steps): 21 s on 4 vCPUs (AMD EPYC).", "r²SCAN relaxation (10 atoms, 486 k-points, 4 steps): 16 s on 16 vCPUs (AMD EPYC).", "r²SCAN single point with band energies (10 atoms, 256 k-points, bands at 126 k-points): 11 s on 16 vCPUs (AMD EPYC).", "Together these used 14 vCPU-minutes."]}}